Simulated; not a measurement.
{"property": "capture of carriers at a defect's level", "host": "α-Al₂O₃", "formula": "Al2O3", "space_group": "R-3c", "defect": "F on a site of O next to Hf on a site of Al", "symbol": "F_O–Hf_Al", "level": "(-1/-2)", "series": ["Capture at the levels of F_O–Hf_Al in α-Al₂O₃", "Capture at the (-1/-2) level of F_O in α-Al₂O₃, alone and with a neighbouring defect", "Capture at the (-1/-2) level of Hf_Al in α-Al₂O₃, alone and with a neighbouring defect"], "method": "Every value is calculated by DFT, and not measured, in our plane-wave PAW DFT code. Each is under its method's name: the screened hybrid HSE06; DD-r²SCAN, which is r²SCAN with a share of 1/ε∞ = 0.322 of unscreened exact exchange; the middle-range hybrid HISS; or plain r²SCAN, whose gap is too narrow. The cell has 190 sites, on r²SCAN's lattice, with one mean-value k-point and smooth cutoffs centred on 510 eV (HSE06 and HISS) and 570 eV (DD-r²SCAN and r²SCAN). Each charge's start came from a search of many sites, shapes and spins in r²SCAN and HSE06, on an earlier build. HSE06 relaxed those starts. To find two states that a downhill path joins, one charge's structure is then given the other charge and relaxed. Each method relaxed both states at those spins, and followed each along the line through the minima, with closed shells kept unpolarised. Lower electronic states were searched for at both minima's structures, and not at the other points. The points take a looser SCF tolerance than the default, which moved a test's energy by under 0.2 meV. Where the carrier leaves its orbital on the defect, the difference of the two curves is extended as a straight line. Levels have Kumagai and Oba's correction (Phys. Rev. B 89, 195205), and count from that method's own band edges. The ions beyond the cell are added, as a second vibration that a point charge displaces, to the relaxation energies, Huang–Rhys factors, light, barriers and cross-sections. Cross-sections follow Alkauskas, Yan and Van de Walle (Phys. Rev. B 90, 075202), on each method's anharmonic curves. All take HSE06's electron–phonon coupling with the bands within 26 meV of the edge, uncorrected for the cell's charge, and a point charge's Sommerfeld factor at HSE06's harmonic mean mass. That analysis is by our own code. There is no spin–orbit coupling, dispersion term, vibrational entropy or narrowing of the gap by vibrations.", "lab_check": {"result": "This kind missed most of the marks that were set before it was compared with measurements. Only its levels passed. The figures are HSE06's, mostly for Si, Ge and GaN, and no gate oxide or silicon nitride was checked.", "levels": "Passed in HSE06 and DD-r²SCAN, and missed in the other two. 55 of 57 were found, and missed by 0.13 eV on average (10% of the gap), and by up to 0.67. DD-r²SCAN's missed by 0.13, HISS's by 0.18 and r²SCAN's by 0.28. Differences within a host missed by 0.14 eV, which is 90% of their mean size, though those over 0.2 eV had the right sign in 93% of pairs. The only three in oxides (Ga₂O₃ and ZnO) were all about 0.4 eV too shallow (34 to 71% of their depth). HSE06's gaps of GaN and AlN are 8% too narrow, and the other hybrids' 5 to 16% too wide. Oxides' gaps may be further off.", "relaxation_energies": "Missed. 20 were too large by 0.17 eV on average (53% of the measured mean), as an offset and not a factor, and the other hybrids' were larger still. In GaN about 0.07 eV of that comes from how the measured ones are defined. Changes within a host were good to 28%, and those over 0.1 eV had the right sign in 96% of pairs. Ten phonon energies were 37% too low, largely as they leave out the ions beyond the cell.", "light": "Missed. All 16 energies were too low, by 0.45 eV on average (17%; DD-r²SCAN's missed by 12% and HISS's by 11%) and by up to 1.3 in ZnO, though changes over 0.2 eV within a host all had the right sign. Ten widths in GaN were within 11% on average, but their order was unreliable.", "cross_sections": "Missed badly. 30 of 44 got a value. The 16 that release under three times their relaxation energy were off by a median factor of 10, and by up to 10⁵. The other 14 were off by a median factor of about 6,000, and by up to 10¹⁰ or more, nearly all too low, as were all 7 at attractive centres.", "barriers": "Missed. The cross-sections' own had a value for only 11, which missed by 0.02 eV on average, or as much as their size. Of the 16 classical barriers on the curves, 8 were under 0.1 eV, and the rest were 0.12 to 2.3 eV. So a high barrier or a small cross-section here doesn't show that the real capture is slow."}, "known_error": "A random sample, of 69 levels of 25 defects, was repeated in HSE06 in a cell about twice as large, at one k-point. In gaps over 2 eV the levels moved by 0.3% of the gap on average, the relaxation energies by 1.5% of their mean and the barriers by 5% of theirs. In narrower gaps those were 1.3%, 7% and 27%, the last mostly in a few cases. Cross-sections typically moved under twofold, but at worst by over 10⁵ (in Ge). By the later, fuller set of those repeats, about one in nine distances between the minima, and one in seven Huang–Rhys factors, moved by 10% or more. Searching 26 crossings in all coordinates changed their barriers by about 20% of their mean, and lowered 5 by over 0.1 eV. In a small cell, VASP's HSE06 repeated 172 sums of the two relaxation energies to 0.3% of their mean in the wider gaps, and to 0.5% in the narrower. In one more it ended in another electronic state, and was 55% higher. A barrier that rests on an extended curve is rough. Searching 61 defects again, with three times the random moves, found a lower state at 7 of their 183 stable charges (4%).", "definitions": "Q is the mass-weighted distance along the straight line from the higher charge's minimum (x = 0) to the lower's (x = 1). A charge's relaxation energy is its energy at the other's structure above its own minimum. Its phonon energy is from the cell's curvature along Q about that minimum, and its Huang–Rhys factor counts the phonons in its relaxation. A barrier on the curves is the least classical energy at which the two states meet, with the carrier at its band's edge. Tunnelling or a crossing off the line can make a real activation energy far lower, and a repulsive centre's field adds to it. Marcus's is (released − λ)²/4λ, for the mean relaxation energy λ, where the two are within twofold. A capture is inverted if it releases more than the final charge's relaxation energy. Light's energies are vertical ones, between the level and that band's edge. They're given where they lie in the gap and both charges keep the carrier on the defect, and don't show that it glows. A width is at half height, for a Gaussian. It takes one vibration along the line for all those in the cell, and so is narrower than they would give wherever soft and stiff ones both take part. A cross-section is for direct capture by many phonons alone, into one final structure, and is the coefficient over √(3kT/m), with the density-of-states mass. It leaves out capture through excited or hydrogen-like states, other vibrations, Auger capture and light, so a real one can be far larger. The carrier is taken to be in its band, though many oxides trap holes by themselves. A host's atom between the sites, with an empty site beside it, has sometimes just swung aside by about 1 Å, with its bonds whole. A small v is a vacancy.", "notes_with_values_in_HSE06_unless_they_name_another_method": ["Some of these results are doubtful; see the notes after them."], "band_gap_eV": {"HSE06": 8.11, "DD-r²SCAN": 10.15, "HISS": 9.45, "r²SCAN": 7.15}, "level_above_valence_band_eV": {"HSE06": 7.19, "DD-r²SCAN": 8.43, "HISS": 7.95, "r²SCAN": 6.46}, "distance_between_the_minima_u½Å": {"HSE06": 2.04, "DD-r²SCAN": 2.55, "HISS": 2.41, "r²SCAN": 1.88}, "longest_move_of_an_atom_Å": {"HSE06": 0.24, "DD-r²SCAN": 0.32, "HISS": 0.29, "r²SCAN": 0.21}, "part_of_each_relaxation_energy_from_ions_beyond_the_cell_eV": 0.39, "states": [{"charge": -1, "net_spin_μB": 1, "structure_in_HSE06": "One F lies between the sites, with 2 Al at 1.76 to 2.21 Å, 1 Hf at 2.11 Å and 4 O at 2.20 to 2.27 Å. One Hf lies 0.35 Å from a 6-fold site of Al, with 5 O at 2.05 to 2.38 Å and 1 F at 2.11 Å. A 4-fold site of O is empty, 1.45 Å from the F and 1.51 Å from the Hf. Those two atoms are 2.11 Å apart.", "relaxation_energy_eV": {"HSE06": 1.23, "DD-r²SCAN": 1.3, "HISS": 1.3, "r²SCAN": 1.2}, "phonon_energy_meV": {"HSE06": 39, "DD-r²SCAN": 32, "HISS": 34, "r²SCAN": 42}, "Huang_Rhys_factor": {"HSE06": 25.0, "DD-r²SCAN": 32.0, "HISS": 31.0, "r²SCAN": 23.0}}, {"charge": -2, "net_spin_μB": 0, "structure_in_HSE06": "One F lies between the sites, with 2 Al at 1.82 to 1.93 Å, 5 O at 2.16 to 2.36 Å and 1 Hf at 2.18 Å. One Hf lies 0.42 Å from a 6-fold site of Al, with 5 O at 2.08 to 2.46 Å, 1 F at 2.18 Å and 1 Al at 2.60 Å. A 4-fold site of O is empty, 1.67 Å from the F and 1.44 Å from the Hf. Those two atoms are 2.18 Å apart.", "relaxation_energy_eV": {"HSE06": 1.31, "DD-r²SCAN": 1.49, "HISS": 1.48, "r²SCAN": 1.25}, "phonon_energy_meV": {"HSE06": 47, "DD-r²SCAN": 44, "HISS": 45, "r²SCAN": 48}, "Huang_Rhys_factor": {"HSE06": 23.0, "DD-r²SCAN": 29.0, "HISS": 28.0, "r²SCAN": 21.0}}], "electron_capture": {"reaction": "F_O–Hf_Al(-1) + e⁻ → F_O–Hf_Al(-2)", "centre": "repulsive", "energy_released_eV": {"HSE06": 0.93, "DD-r²SCAN": 1.72, "HISS": 1.49, "r²SCAN": 0.69}, "barrier_on_the_curves_eV": {"HSE06": 0.03, "DD-r²SCAN": 0.01, "HISS": 0.0, "r²SCAN": 0.06}, "Marcus's_barrier_eV": {"HSE06": 0.02, "DD-r²SCAN": 0.02, "HISS": 0.0, "r²SCAN": 0.06}, "emitted_light_eV": {"DD-r²SCAN": 0.23}, "absorbed_light_that_frees_the_carrier_eV": {"HSE06": 2.16, "DD-r²SCAN": 3.02, "HISS": 2.79, "r²SCAN": 1.89}, "direct_multiphonon_cross_section_at_300_K_cm²": {"HSE06": 1.3e-17, "DD-r²SCAN": 4.3e-17, "HISS": 4.5e-17, "r²SCAN": 3.5e-18}, "its_range_among_the_hybrids_in_decades": 0.5, "in_HSE06": {"coupling_eV_per_u½Å": 0.026, "coupling_taken_at": "F_O–Hf_Al(-2)", "Sommerfeld_factor_at_300_K": 0.011, "coefficient_at_300_K_cm³_per_s": 2.4e-10, "cross_section_cm²": {"150 K": 3.4e-18, "450 K": 2.2e-17}, "its_activation_energy_near_300_K_eV": 0.04}}, "hole_capture": {"reaction": "F_O–Hf_Al(-2) + h⁺ → F_O–Hf_Al(-1)", "centre": "attractive", "energy_released_eV": {"HSE06": 7.19, "DD-r²SCAN": 8.43, "HISS": 7.95, "r²SCAN": 6.46}, "barrier_on_the_curves_eV": {"HSE06": "over 2.5", "DD-r²SCAN": "over 2.5", "HISS": "over 2.5", "r²SCAN": "over 2.5"}, "Marcus's_barrier_eV": {"HSE06": "over 2.5", "DD-r²SCAN": "over 2.5", "HISS": "over 2.5", "r²SCAN": "over 2.5"}, "emitted_light_eV": {"HSE06": 5.96, "DD-r²SCAN": 7.13, "HISS": 6.65, "r²SCAN": 5.26}, "its_width_at_0_K_eV": {"HSE06": 0.65, "DD-r²SCAN": 0.63, "HISS": 0.64, "r²SCAN": 0.66}, "absorbed_light_that_frees_the_carrier_eV": {"DD-r²SCAN": 9.92, "HISS": 9.43}, "doubts_on_the_cross_section": "In HSE06 the capture releases over three times its relaxation energy, where one vibration gives far too little, and other routes usually take over. An attractive centre often captures much faster through its hydrogen-like states.", "direct_multiphonon_cross_section_at_300_K_cm²": {"HSE06": "under 1e-24", "DD-r²SCAN": "under 1e-24", "HISS": "under 1e-24", "r²SCAN": "under 1e-24"}, "in_HSE06": {"coupling_eV_per_u½Å": 0.0042, "coupling_taken_at": "F_O–Hf_Al(-1)", "Sommerfeld_factor_at_300_K": 31.0}}, "agreement_between_methods": {"the_level_lies": {"in the gap's upper half": "HSE06, DD-r²SCAN, HISS and r²SCAN"}, "the_lower_barrier_on_the_curves_is": {"the electron's": "HSE06, DD-r²SCAN, HISS and r²SCAN"}, "the_electron's_capture_is": {"not inverted": "HSE06 and r²SCAN", "inverted": "DD-r²SCAN and HISS"}, "the_hole's_capture_is": {"inverted": "HSE06, DD-r²SCAN, HISS and r²SCAN"}, "range_of_λ_among_the_hybrids_as_percent_of_its_mean": 9}, "atoms_in_HSE06": {"orbital_that_takes_the_carrier": "By Löwdin's projections at x = 0.5 and one k-point, which can make like atoms differ, it has 55% on Hf1 (mostly d), 11% on Al3 (mostly p) and 9% on Al1 (mostly p), and 1% on the half of the atoms that is furthest from the defect.", "bonds_and_near_distances_that_change_most_Å_from_-1_to_-2": ["Al4–F1 2.213 → 1.931", "Al1–O11 1.926 → 2.056", "O10–Al1 2.008 → 2.100", "O8–Hf1 2.377 → 2.460", "Al1–O9 1.966 → 2.044", "F1–Hf1 2.109 → 2.180"], "columns": "atom | place at x = 0, in Å from the defect's middle | move to x = 1, in Å | moments at x = 0 and 1, in μB | Bader charges likewise", "nearest_atoms": ["F1 | 0.24 1.02 0.31 | 0.06 0.12 0.20 | 0.05 0.00 | -0.95 -0.94", "Hf1 | 0.24 -1.08 0.18 | -0.03 0.07 -0.01 | 0.52 0.00 | 1.70 1.24", "Al1 | 0.47 1.49 -1.37 | -0.03 -0.13 0.07 | 0.07 0.00 | 2.55 2.03", "Al2 | -1.84 0.03 -1.74 | 0.04 0.04 0.04 | 0.02 0.00 | 1.80 2.06", "O1 | -0.39 -2.90 -0.53 | 0.01 0.02 0.00 | 0.00 0.00 | -1.64 -1.65", "Al3 | -2.07 0.07 0.85 | 0.03 -0.01 0.02 | 0.10 0.00 | 2.47 2.40", "O2 | 2.23 -1.14 -0.54 | 0.02 0.00 -0.02 | 0.03 0.00 | -1.66 -1.67", "O3 | -1.12 -1.28 1.80 | 0.00 -0.03 0.06 | 0.05 0.00 | -1.67 -1.68", "O4 | 1.31 -0.12 1.85 | 0.03 -0.05 0.02 | 0.00 0.00 | -1.64 -1.64", "Al4 | 0.42 1.42 2.48 | -0.01 -0.01 -0.06 | 0.00 0.00 | 2.59 2.60", "O5 | -1.34 1.57 1.78 | -0.06 0.01 0.04 | 0.01 0.00 | -1.72 -1.72", "O6 | 2.27 1.37 -0.59 | 0.01 -0.02 0.01 | 0.00 0.00 | -1.72 -1.72", "O7 | -0.34 3.04 -0.55 | -0.01 -0.02 0.00 | 0.00 0.00 | -1.72 -1.72", "O8 | 1.15 -2.64 1.74 | 0.01 -0.02 0.01 | 0.01 0.00 | -1.68 -1.69", "O9 | -1.00 1.46 -2.67 | -0.02 0.00 -0.05 | 0.01 0.00 | -1.76 -1.76", "O10 | 1.23 0.20 -2.72 | 0.07 -0.01 -0.11 | 0.04 0.00 | -1.75 -1.76", "O11 | 1.18 2.73 -2.67 | 0.00 -0.03 0.00 | 0.00 0.00 | -1.73 -1.73"]}, "curves_in_HSE06": {"columns": "x | Q in u½Å | the cell's energy in eV above its own minimum, of F_O–Hf_Al(-1) | of F_O–Hf_Al(-2). Brackets mark a point that the curve leaves out, as one charge's electrons are changing their state there or before it, and a dash one that wasn't obtained.", "points": ["-1.91 | -3.88 | 2.621 | –", "-1.41 | -2.87 | 1.411 | (3.549)", "-0.91 | -1.86 | 0.593 | (2.632)", "-0.42 | -0.86 | 0.131 | 1.702", "0.00 | 0.00 | 0.000 | 0.917", "0.25 | 0.51 | 0.048 | 0.539", "0.50 | 1.02 | 0.197 | 0.250", "0.75 | 1.53 | 0.456 | 0.066", "1.00 | 2.04 | 0.835 | 0.000", "1.37 | 2.79 | 1.650 | 0.160", "1.71 | 3.48 | 2.699 | 0.626", "2.04 | 4.14 | 4.047 | 1.432", "2.35 | 4.79 | 5.765 | 2.642"]}, "host_crystal": {"primitive_cell_Å": ["-4.7596 0.0000 0.0000", "2.3798 -4.1219 0.0000", "-2.3798 1.3740 4.3321"], "supercell_matrix": [[-2, -3, -1], [0, 2, -1], [3, 0, -1]], "nearest_image_Å": 12.7, "means_over_directions_in_r²SCAN": {"optical_permittivity": 3.1, "static_permittivity": 10.1, "mean_longitudinal_optical_phonon_meV": 108}, "masses_of_one_band_and_valley_in_HSE06": {"electron": {"density_of_states": 0.38, "harmonic_mean": 0.38}, "hole": {"density_of_states": 2.1, "harmonic_mean": 0.9}}}, "notes_on_the_results": {"notes_with_values_in_HSE06_unless_they_name_another_method": ["In F_O–Hf_Al(-1), F has left its site.", "In F_O–Hf_Al(-2), F has left its site."]}, "run_times": ["HSE06 relaxation and search for lower electronic states in our DFT code, 3 runs (190 atoms): 27 to 41 s each on one H100.", "HSE06 in our DFT code: both charges' relaxations, the points of both curves, and the searches for lower electronic states (190 atoms): 176 s on one H100.", "HSE06 relaxation of the perfect supercell, and band edges in the primitive cell, in our DFT code (190 atoms): 22 s on one H200.", "HSE06 electron–phonon couplings with the band edges in our DFT code (190 atoms): 113 s on one H100.", "DD-r²SCAN in our DFT code: both charges' relaxations, the points of both curves, and the searches for lower electronic states (190 atoms): 281 s on one H100.", "DD-r²SCAN relaxation of the perfect supercell, and band edges in the primitive cell, in our DFT code (190 atoms): 15 s on one H100.", "HISS in our DFT code: both charges' relaxations, the points of both curves, and the searches for lower electronic states (190 atoms): 243 s on one H100.", "HISS relaxation of the perfect supercell, and band edges in the primitive cell, in our DFT code (190 atoms): 28 s on one H200.", "r²SCAN in our DFT code: both charges' relaxations, the points of both curves, and the searches for lower electronic states (190 atoms): 814 s on 32 vCPUs (Intel Xeon 6975P-C).", "r²SCAN relaxation of the perfect supercell, and band edges in the primitive cell, in our DFT code (190 atoms): 20 s on 32 vCPUs (Intel Xeon)."]}